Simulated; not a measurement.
{"formula": "SrMg2N2", "space_group": "P-3m1", "property": "point defect", "of": {"defect": "Fe on Mg's site"}, "method": {"name": "r²SCAN supercell at one k-point, searched from several starting structures in PBEsol, relaxed in VASP, given its energies by single points in our DFT code, corrected for its size, and set against HSE06's band edges", "program": "VASP 6.6.1 for the supercells' structures, with our DFT code for their energies, our DFT code for the band edges and the permittivity, and pydefect 0.10.1 for the correction", "known_error": "Twenty-nine levels of Ti to Cu, nearly all in tetrahedral semiconductors, were 0.2 eV from measured ones on average, but both in gaps of over 3.5 eV were 0.8 too high; formation energies were 0.5 eV off for Schottky and Frenkel pairs, nearly all in halides, and a like calculation of neutral oxygen vacancies was 0.8 eV off. All those tests but the oxygen vacancies' had VASP's energies for the supercells, and not our DFT code's. The cells weren't relaxed again in our DFT code, which would usually change the energies only slightly. A capture's relaxation and emission peak are more sensitive to that."}, "notes": ["Charges from +4 to −4 were calculated, in a supercell of 60 atoms whose images lie 9.6 Å apart. There, at one mean-value k-point, away from Γ, VASP relaxed 45 defect structures with PBEsol, and then, with r²SCAN, the best at each charge that the defect held. A relaxation stops, often at its first step in the second functional, once it is predicted to gain under 4 meV more in the first or 8 meV in the second, and that gain is counted. One that runs out of steps may have up to 50 meV left. The size correction (after Kumagai and Oba) uses a static permittivity of 14.4 to 19.1 by axis.", "Aligned by the mean electrostatic potential, HSE06's valence-band top lies 0.55 eV below r²SCAN's, and its conduction-band bottom 0.06 eV below r²SCAN's, whose gap is 2.41 eV with the supercell's settings. Unless it is said below, a deep level stays put while those edges move, so its depth changes by that edge's shift.", "The remaining notes are on the crystal's structure and ground state.", "The gap in r²SCAN is typically 20 to 30% too narrow, by our tests."], "caution": "Some of these results are doubtful; see the notes after them.", "values": {"host_band_gap_eV": 2.91, "stable_charges": [4, 3, 2, 1, 0], "transition_levels": [{"charges": "+4/+3", "above_valence_band_eV": 0.19, "below_conduction_band_eV": 2.72}, {"charges": "+3/+2", "above_valence_band_eV": 0.24, "below_conduction_band_eV": 2.67}, {"charges": "+2/+1", "above_valence_band_eV": 0.42, "below_conduction_band_eV": 2.49}, {"charges": "+1/0", "above_valence_band_eV": 1.94, "below_conduction_band_eV": 0.97}], "formation_energy_with_fermi_level_at_valence_band_top_eV": {"+4": -1.32, "+3": -1.13, "+2": -0.9, "+1": -0.47, "0": 1.47, "-1": 4.44, "-2": 8.0}, "formation_energy_with_fermi_level_in_mid_gap_eV": 0.98, "growth_for_these_energies": {"favours_the_defect": "most", "chemical_potentials_from_elements_at_0_K_eV": {"Fe": -0.2, "Mg": -0.48}, "in_equilibrium_with": ["solid Mg₃N₂ from the Materials Project", "solid Sr₂N from the Materials Project", "solid Sr₃FeN₃ from the Materials Project"]}, "unpaired_electrons": {"+4": 2, "+3": 3, "+2": 4, "+1": 5, "0": 4}, "capture_of_a_carrier": {"charge_before": 0, "captures": "hole", "zero_phonon_line_eV": 1.94, "relaxation_energy_eV": 1.0, "mean_phonon_energy_meV": 35, "huang_rhys_factor": 29.0, "classical_barrier_to_nonradiative_capture_eV": 0.22, "emission_peak_if_radiative_eV": 0.94, "emission_width_at_300_K_eV": 0.57}}, "structure": {"cell": {"a": 3.612, "c": 6.346}, "sites": [["Sr", "1a", 0, 0, 0], ["Mg", "2d", "1/3", "2/3", 0.3694], ["N", "2d", "1/3", "2/3", 0.7195]], "relaxed_in": "r²SCAN", "starting_structure": "a calculated one from the Materials Project"}, "ground_state": {"method": "r²SCAN", "program": "our DFT code", "energy_above_hull_meV_per_atom": 0, "magnetic_order": "none"}, "notes_on_the_results": {"notes": ["The formation energies and levels are from single points in our DFT code with r²SCAN, at the same k-point, on the structures that VASP relaxed: the perfect cell's and the defect's at charges of +4, +3, +2, +1, 0, −1, −2 and −4. The elements' energies are our DFT code's too, as the chemical potentials are. The structures, the spins, the orbitals that decide which states count and the relaxation that follows a capture are VASP's. So are r²SCAN's own gap and band edges above. Any other structure's energy is VASP's, plus the two codes' difference at the nearest of those charges.", "No negative state was found to be stable in the gap (though the crossing (0/−1) lies only 0.06 eV inside the conduction band).", "At a charge of 0, with four unpaired electrons and 90% of the atoms' spin on one Fe, it has 3 N at 2.01 Å, where Mg had 4 N at 2.16 to 2.22 Å (of which 1 N is now 2.83 Å away), and lies 0.3 Å off the site. At a charge of +1, with five unpaired electrons and 83% of the atoms' spin on one Fe, it has 4 N at 2.05 Å, where Mg had 4 N at 2.16 to 2.22 Å. At a charge of +2, with four unpaired electrons and 87% of the atoms' spin on one Fe, it has 4 N at 1.95 to 2.07 Å, where Mg had 4 N at 2.16 to 2.22 Å. At a charge of +3, with three unpaired electrons and 90% of the atoms' spin on one Fe, it has 4 N at 1.88 to 1.91 Å, where Mg had 4 N at 2.16 to 2.22 Å. At a charge of +4, with two unpaired electrons and 87% of the atoms' spin on one Fe, it has 4 N at 1.80 Å, where Mg had 4 N at 2.16 to 2.22 Å.", "At a charge of 0 the defect can capture a hole from the valence-band top, which frees 1.94 eV. The atoms then move, by 3.5 amu^½ Å in mass-weighted distance, and give 1.00 eV to phonons, so the emission peaks at 0.94 eV. Of that relaxation, 0.22 eV is the correction for the cell's size, mostly for the ions' polarisation beyond it. The motion and its forces are only those within the cell. By the forces that set off that motion, the phonons' mean energy is 35 meV, and so the Huang–Rhys factor is 29. That makes the band 0.44 eV wide at half its height in the cold, and 0.57 eV at 300 K. The two states' parabolas cross 0.22 eV up, which is the classical barrier to capture without light. Any error in HSE06's gap passes into these energies. Stiff modes rule the phonons' mean energy, so the Huang–Rhys factor is a lower bound. This isn't the light of a transition within Fe's own d or f shells, which wasn't calculated. In our tests in GaN, this method's emission peaks were 0.15 to 0.9 eV too low.", "Where Fe has a partly filled d or f shell, its levels are less sure, since r²SCAN misplaces such a shell. That near the valence-band top, and at so high a charge, (+4/+3) and (+3/+2) may not lie in the gap at all, given the error of the correction for the cell's size.", "With the Fermi level at the valence-band top, the formation energy is 17.13 eV at a charge of −4. By these runs that charge is never stable, and in a larger cell the defect may not keep it.", "N₂ is taken as no richer than at 1000 K and 1 bar, and all else is at 0 K. With the Fermi level less than 0.47 eV above the valence-band top its energy is below zero, so it would form until it had pushed the Fermi level back.", "At a charge of −2, where it isn't stable, the last carriers may be the band's own, which only so small a cell holds near the defect. The size correction reaches 2.1 eV, so the energy at a charge of +4 is less sure. The level (+4/+3) lies inside r²SCAN's own valence band, and would leave the gap if it moved with that edge to HSE06's. The level (+3/+2) lies inside r²SCAN's own valence band, and would leave the gap if it moved with that edge to HSE06's. The level (+2/+1) lies inside r²SCAN's own valence band, and would leave the gap if it moved with that edge to HSE06's. The charges +3 and +2 are stable by 0.09 eV at most, which is within this method's error, so they may not all be stable. An electron that might trap itself beside it wasn't sought. Only the nearest neighbours are listed, so longer bonds may be left out. HSE06 often makes so wide a gap too narrow, by a few tenths of an eV or, in the widest, by over 2 eV, so levels may lie further from one edge or both than is given, and one just inside the true gap may be missed. The edges' error also passes into the formation energies of charged states, and of those with a shallow or localised carrier."]}, "run_times": {"this_property": ["Our DFT code, r²SCAN single point, 10 runs: from 7 s (5 atoms, 196 k-points) to 1.9 min (60 atoms, 1 k-point, spin-polarised, charged cell) on 4 vCPUs (Intel Xeon), summing to 9.9 min.", "Our DFT code, HSE06 single point with band energies (5 atoms, 196 k-points, bands at 3 k-points): 18 s on 16 vCPUs (AMD EPYC).", "Our DFT code, r²SCAN single point with band energies (5 atoms, 288 k-points, bands at 4 k-points): 7 s on 4 vCPUs (Intel Xeon).", "Our DFT code, r²SCAN DFPT Γ-point phonons, permittivity and Born charges with their ground state (5 atoms, 243 k-points, further k-points of its own for the field's response): 26 s on 4 vCPUs (AMD EPYC).", "pydefect, finite-size charge corrections, 52 runs: 2 to 3 s each on 4 vCPUs (AMD EPYC), summing to 2.4 min.", "Its runs, timed or not, include those on the perfect crystal, and any on an element, but not those behind its hull of competing phases."]}}